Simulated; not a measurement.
{"formula": "CaLaRh2", "space_group": "P4/mmm", "property": "Bader charges", "method": {"name": "r²SCAN, with Bader's analysis of the density", "program": "our DFT code", "known_error": "In our tests on over 100 crystals, our DFT code's and VASP's mean charges of an element differed by 0.01 e in the median, and by about 0.3 e at most, in perchlorates, where our DFT code's match a calculation with all the electrons."}, "notes": ["A Bader charge is not an oxidation state: in a salt it's usually smaller, and in an alloy it also counts how the atoms share the space.", "Our own script averages the atoms' charges, and gives any maximum of the density on a bond between two like atoms of a non-metal or metalloid to those atoms.", "Electrons between the atoms, as in an electride, count as an atom's unless the density has a maximum there."], "values": {"mean_charges_e": {"Ca": 1.29, "La": 1.26, "Rh": -1.28}, "mean_basin_volumes_Å3": {"Ca": 12.7, "La": 20.5, "Rh": 25.5}}, "structure": {"cell": {"a": 4.803, "c": 3.648}, "sites": [["Ca", "1a", 0, 0, 0], ["La", "1c", 0.5, 0.5, 0], ["Rh", "2e", 0, 0.5, 0.5]], "relaxed_in": "r²SCAN", "starting_structure": "a calculated one from the Alexandria database"}, "ground_state": {"method": "r²SCAN", "program": "our DFT code", "energy_above_hull_meV_per_atom": 75, "magnetic_order": "none"}, "run_times": {"this_property": ["Our DFT code, r²SCAN single point with Bader charges (4 atoms, 2,400 k-points): 20 s on 4 vCPUs (AMD EPYC)."]}}